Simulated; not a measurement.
{"formula": "Rb2AuAsS4", "space_group": "P2_1/m", "property": "refractive index and optical absorption", "method": {"name": "r²SCAN+rVV10 by independent particles, moved to HSE06's gap, without excitons, local fields, phonons or spin–orbit coupling", "program": "dft", "known_error": "In our tests on 54 crystals with direct gaps over 1.2 eV, it missed the refractive index measured below the gap by 3% on average, while Abbe numbers were about a quarter too high, and absorption near the edge was often only half the measured."}, "notes": ["Local fields, which are strong in a molecule or a molecular ion, would lower the index most along its bonds, and can halve the birefringence. If p, d or f levels of Au form a band edge, spin–orbit coupling mixes them, which can brighten a weak or forbidden transition, though not one that parity forbids, and can shrink the spread between polarisations.", "The onsets share the error of HSE06's gap. In our tests on 150 semiconductors to which it gave 1 to 4 eV, HSE06 missed the measured gap by 0.3 eV on average, and was up to about 1 eV too narrow in ionic ones.", "Coordinates of k are in the reciprocal axes of the conventional cell.", "The remaining notes are on the crystal's structure and ground state.", "The gap in r²SCAN+rVV10 is typically 20 to 30% too narrow, by our tests."], "caution": "Some of these results are doubtful; see the notes after them.", "values": {"refractive_index_at_long_wavelengths": 2.17, "electronic_permittivity": 4.69, "refractive_index_at_589_nm": 2.35, "refractive_index_at_589_nm_by_polarisation": {"at 14° from a": 2.14, "at 16° from c": 2.34, "along b": 2.56}, "birefringence_at_long_wavelengths": 0.185, "birefringence_at_589_nm": 0.424, "abbe_number": null, "onset_of_direct_absorption_at_1_per_μm_eV": 2.16, "onset_above_band_gap_eV": 0.24, "onset_of_direct_absorption_at_10_per_μm_eV": 3.72, "direct_absorption_at_589_nm_per_μm": 0.7, "efficiency_of_an_ideal_solar_cell_0.5_μm_thick_by_direct_absorption_percent": 18.3}, "structure": {"cell": {"a": 6.648, "b": 6.938, "c": 9.746, "beta": 92.07}, "sites": [["Rb", "2e", 0.2024, 0.25, 0.5336], ["Rb", "2e", 0.5606, 0.25, 0.1675], ["Au", "2a", 0, 0, 0], ["As", "2e", 0.7295, 0.25, 0.7255], ["S", "2e", 0.4544, 0.25, 0.8321], ["S", "2e", 0.6978, 0.25, 0.5059], ["S", "4f", 0.0921, 0.0135, 0.2291]], "relaxed_in": "r²SCAN+rVV10", "starting_structure": "a guess, made by putting other elements into another crystal's structure, and relaxing or resizing it with learned potentials"}, "ground_state": {"method": "r²SCAN+rVV10", "program": "dft", "energy_above_hull_meV_per_atom": 0, "magnetic_order": "none"}, "notes_on_the_results": {"notes": ["Every transition is moved up by 0.75 eV, which makes the least direct gap 1.92 eV, as in HSE06. That is also its band gap.", "The transition across r²SCAN+rVV10's least direct gap, at the zone-boundary point k = (0.5, 0, −0.5), is weak: its Kane energy 2|p|²/m is 0.09 eV, as a mean over polarisations. The first transition at that point whose mean Kane energy is 1 eV or more lies 0.81 eV higher.", "Some polarisation reaches 1 per μm at 2.01 eV, and at 3.07 eV all of them do, a spread of 1.07 eV. The first polarisation lies along b and the last at 31° from c, 90° apart.", "Up to 9 eV, the mean ε₂, smoothed by 0.1 eV, has peaks of 0.68 at 2.4 eV, 5.6 at 5.8 eV, 6.1 at 7.0 eV and 5.9 at 7.6 eV.", "Light of 589 nm lies above the direct gap, so the index there is the real part of a complex one, which we haven't tested and which can change fast with the wavelength. The mean index rises by 0.0190 from 656 to 486 nm, for an Abbe number of 71.2, which doesn't count, since the crystal absorbs at or near those wavelengths.", "Sunlight (AM1.5G) offers 16.4 mA/cm² above the band gap of 1.92 eV, of which a film 500 nm thick on a mirror, with no reflection at its front, absorbs 12.3. With only the radiative loss of a perfect absorber with that gap, a film's efficiency would be 18.3%."]}, "run_times": {"this_property": ["HSE06 single point with band energies (16 atoms, 36 k-points, bands at 2 k-points): 28 s on 32 vCPUs (Intel Xeon).", "r²SCAN+rVV10 single point with independent-particle optics (16 atoms, 36 k-points, 18-point k-mesh for the optics, 156 bands, k·p interpolation between the k-points): 1.9 min on 4 vCPUs (Intel Xeon).", "r²SCAN+rVV10 single point with independent-particle optics (16 atoms, 36 k-points, 1 k-point for the optics, 25 empty bands): 71 s on 4 vCPUs (Intel Xeon).", "Together these used 27 vCPU-minutes."]}}